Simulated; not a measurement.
{"formula": "Ba2Cu2Cd2S5", "space_group": "C2/m", "property": "Bader charges", "method": {"name": "r²SCAN, with Bader's analysis of the density", "program": "our DFT code", "known_error": "In our tests on over 100 crystals, our DFT code's and VASP's mean charges of an element differed by 0.01 e in the median, and by about 0.3 e at most, in perchlorates, where our DFT code's match a calculation with all the electrons."}, "notes": ["Sites are numbered by element in the order of the structure's list, and are given only where an element's atoms differ by 0.05 e or more.", "A Bader charge is not an oxidation state: in a salt it's usually smaller, and in an alloy it also counts how the atoms share the space.", "Our own script averages the atoms' charges, and gives any maximum of the density on a bond between two like atoms of a non-metal or metalloid to those atoms.", "The remaining notes are on the crystal's structure and ground state.", "r²SCAN puts Cu's and Ag's filled d levels too high, so such a compound's gap is typically 0.6 to 1.1 eV too narrow, and can close."], "values": {"mean_charges_e": {"Ba": 1.49, "Cu": 0.4, "Cd": 0.91, "S": -1.12}, "charges_of_unlike_sites_e": {"S1": -1.27, "S2": -1.07, "S3": -1.09}, "mean_basin_volumes_Å3": {"Ba": 25.8, "Cu": 15.4, "Cd": 18.6, "S": 27.0}}, "structure": {"cell": {"a": 14.717, "b": 4.102, "c": 9.204, "beta": 113.58}, "sites": [["Ba", "4i", 0.3298, 0, 0.8038], ["Cu", "4i", 0.3759, 0, 0.4533], ["Cd", "4i", 0.0503, 0, 0.7572], ["S", "2a", 0, 0, 0], ["S", "4i", 0.1285, 0, 0.4409], ["S", "4i", 0.3369, 0, 0.1852]], "relaxed_in": "r²SCAN", "starting_structure": "a calculated one from the Open Quantum Materials Database"}, "ground_state": {"method": "r²SCAN", "program": "our DFT code", "energy_above_hull_meV_per_atom": 9, "magnetic_order": "none"}, "run_times": {"this_property": ["Our DFT code, r²SCAN single point with Bader charges (11 atoms, 144 k-points): 27 s on 4 vCPUs (AMD EPYC)."]}}